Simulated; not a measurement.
{"formula": "Eu4As2O", "space_group": "I4/mmm", "property": "shifts of the vibrations at Γ with pressure", "method": {"name": "harmonic modes at Γ, from force constants by displacements in r²SCAN+rVV10, in cells with 2% less and more volume, with the shape and atoms relaxed, in the same magnetic order", "program": "The DFT code, with our own scripts for the modes and their slopes", "known_error": "In our only test on a metal, Sb, the slope was nearly twice the measured one, while in 14 insulators without moments, half of 62 measured slopes, all under 10 cm⁻¹ per GPa, were met within 0.4."}, "notes": ["A Grüneisen parameter is −d ln ν/d ln V, and a slope is that times the frequency over the bulk modulus, both at zero pressure and 0 K.", "In our tests, two codes' Grüneisen parameters differed by up to 0.15 for lines above 170 cm⁻¹, and mostly by up to 0.4 for those from 90 to 150, and none under 90 was compared. For a line near 90 cm⁻¹ that pressure softens fast, they were −5.9 and −4.4.", "In our tests on 20 non-magnetic metals in r²SCAN, 1.5 times the k-points along each axis changed the highest line's Grüneisen parameter by 3% or less in 18, and by 10 and 14% in the other two.", "The k-points can move a metal's low modes far: in our tests a denser mesh raised one by half in one metal, and made a large imaginary one real in another.", "The remaining notes are on the crystal's structure and ground state.", "r²SCAN can make the volume of a compound of divalent Eu 5% too small."], "caution": "Some of these results are doubtful; see the notes after them.", "values": {"highest_mode_slope_cm-1_per_GPa": 12.7, "highest_mode_gruneisen_parameter": 2.04, "least_gruneisen_parameter_of_modes_from_50_cm-1": -0.3, "modes": [{"frequency_cm-1": 57, "symmetry": "Eu", "allowed_in": "infrared", "gruneisen_parameter": 2.0, "slope_cm-1_per_GPa": 2.0, "kinetic_energy_and_motion": "Eu 92%"}, {"frequency_cm-1": 61, "symmetry": "B2u", "allowed_in": "neither Raman nor infrared", "gruneisen_parameter": 0.5, "slope_cm-1_per_GPa": 0.5, "kinetic_energy_and_motion": "Eu 100%"}, {"frequency_cm-1": 67, "symmetry": "Eg", "allowed_in": "Raman", "gruneisen_parameter": 0.9, "slope_cm-1_per_GPa": 1.0, "kinetic_energy_and_motion": "Eu 96%"}, {"frequency_cm-1": 76, "symmetry": "A2u", "allowed_in": "infrared", "gruneisen_parameter": 6.5, "slope_cm-1_per_GPa": 8.3, "kinetic_energy_and_motion": "O 67%, Eu 28%; stretches Eu–O"}, {"frequency_cm-1": 97, "symmetry": "A1g", "allowed_in": "Raman", "gruneisen_parameter": 1.6, "slope_cm-1_per_GPa": 2.7, "kinetic_energy_and_motion": "Eu 97%"}, {"frequency_cm-1": 100, "symmetry": "Eu", "allowed_in": "infrared", "gruneisen_parameter": 2.2, "slope_cm-1_per_GPa": 3.8, "kinetic_energy_and_motion": "As 72%, Eu 28%"}, {"frequency_cm-1": 104, "symmetry": "Eg", "allowed_in": "Raman", "gruneisen_parameter": 2.0, "slope_cm-1_per_GPa": 3.6, "kinetic_energy_and_motion": "As 96%"}, {"frequency_cm-1": 118, "symmetry": "A2u", "allowed_in": "infrared", "gruneisen_parameter": -0.3, "slope_cm-1_per_GPa": -0.6, "kinetic_energy_and_motion": "Eu 78%"}, {"frequency_cm-1": 119, "symmetry": "Eu", "allowed_in": "infrared", "gruneisen_parameter": 0.0, "slope_cm-1_per_GPa": 0.0, "kinetic_energy_and_motion": "Eu 93%"}, {"frequency_cm-1": 159, "symmetry": "A2u", "allowed_in": "infrared", "gruneisen_parameter": 1.3, "slope_cm-1_per_GPa": 3.4, "kinetic_energy_and_motion": "As 62%, O 22%, Eu 16%"}, {"frequency_cm-1": 164, "symmetry": "A1g", "allowed_in": "Raman", "gruneisen_parameter": 1.6, "slope_cm-1_per_GPa": 4.4, "kinetic_energy_and_motion": "As 97%"}, {"frequency_cm-1": 367, "symmetry": "Eu", "allowed_in": "infrared", "gruneisen_parameter": 2.04, "slope_cm-1_per_GPa": 12.7, "kinetic_energy_and_motion": "O 91%; stretches Eu–O"}], "bulk_modulus_GPa": 59, "percent_change_of_axes_for_1_percent_of_volume": {"a": 0.32, "c": 0.36}}, "structure": {"cell": {"a": 4.71, "c": 15.83}, "sites": [["Eu", "4c", 0, 0.5, 0], ["Eu", "4e", 0, 0, 0.1725], ["As", "4e", 0, 0, 0.3647], ["O", "2a", 0, 0, 0]], "relaxed_in": "r²SCAN+rVV10", "starting_structure": "a measured one from the Crystallography Open Database"}, "ground_state": {"method": "r²SCAN+rVV10", "program": "dft", "energy_above_hull_meV_per_atom": 3, "magnetic_order": "ferromagnetic"}, "notes_on_the_results": {"notes": ["If it's really a metal, free electrons largely hide the infrared lines.", "A separate calculation of its harmonic spectrum, by frozen waves, found no imaginary mode at its own wavevectors.", "The remaining notes are on the crystal's structure and ground state.", "Its volume ends 6% smaller than in the measured structure from which it began, which is beyond the usual error.", "r²SCAN puts europium's filled 4f states too high, which often closes a gap, and then makes its magnetic order unreliable. In that functional the crystal's electrons nearly fill whole bands, so the real one may well be a semiconductor.", "r²SCAN+rVV10 can choose the wrong magnetic order in a metal."]}, "run_times": {"this_property": ["r²SCAN+rVV10 relaxation in a fixed cell, 5 runs (7 atoms, 512 k-points, spin-polarised): from 14 s (1 step) to 24 s (3 steps) on 16 vCPUs (AMD EPYC), summing to 96 s.", "r²SCAN+rVV10 finite-difference Γ-point phonons with their ground state, 3 runs (7 atoms, 512 k-points, spin-polarised): 16 min each on 16 vCPUs (Intel Xeon), summing to 47 min.", "Together these used 13 vCPU-hours."]}}